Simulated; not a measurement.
{"formula": "K2(OH)Br", "space_group": "P2_1/m", "property": "point defect", "of": {"defect": "Ba on K's site", "site": ["K", "2e", 0.2098, 0.25, 0.966]}, "method": {"name": "HSE06 supercell at one k-point, with the atoms held where r²SCAN left them after a search in PBEsol, and corrected for its size", "program": "VASP 6.6.1, with our DFT code for the band gap and the permittivities, and pydefect 0.10.1 for the correction"}, "notes": ["Charges from +1 to −1 were calculated, in a supercell of 50 atoms whose images lie 10.0 Å apart. There, at one mean-value k-point, away from Γ, VASP relaxed eleven defect structures with PBEsol, and then, with r²SCAN, the best at each charge that the defect held. A relaxation stops, often at its first step in the second functional, once it is predicted to gain under 4 meV more in the first or 8 meV in the second, and that gain is counted. One that runs out of steps may have up to 50 meV left. The size correction (after Kumagai and Oba) uses a static permittivity of 5.4 to 6.2 by axis. Of two sites it is on the one that is lowest at a charge of +1, by 0.27 eV in PBEsol. Its other charges were started only there, and on another site its levels may differ.", "Only the nearest neighbours are listed, so longer bonds may be left out.", "The remaining notes are on the crystal's structure and ground state.", "The gap in r²SCAN is typically 20 to 30% too narrow, by our tests."], "caution": "Some of these results are doubtful; see the notes after them.", "structure": {"cell": {"a": 6.71, "b": 4.248, "c": 8.47, "beta": 108.15}, "sites": [["K", "2e", 0.205, 0.25, 0.3818], ["K", "2e", 0.2098, 0.25, 0.966], ["O", "2e", 0.8135, 0.25, 0.8281], ["H", "2e", 0.6622, 0.25, 0.7887], ["Br", "2e", 0.6784, 0.25, 0.3]], "relaxed_in": "r²SCAN", "starting_structure": "a calculated one from the Materials Project"}, "values": {"host_band_gap_eV": 5.17, "stable_charges": [1, 0], "transition_levels": [{"charges": "+1/0", "above_valence_band_eV": 4.99, "below_conduction_band_eV": 0.18, "kind": "shallow donor"}]}, "ground_state": {"method": "r²SCAN", "program": "our DFT code", "energy_above_hull_meV_per_atom": 3, "magnetic_order": "none"}, "notes_on_the_results": {"notes": ["VASP then ran HSE06 on two of the defect's structures and on the perfect cell, with the atoms held. Those are the states that were stable in r²SCAN or might become so, and the hybrid hasn't tested any other charge. The valence-band top is the perfect cell's highest level, moved by r²SCAN's step from its k-point to the true top, and the gap of 5.2 eV is HSE06's by our DFT code.", "As the Fermi level rises through the gap, the defect's charge goes from +1 to 0. (+1/0) is shallow: no deeper state of its electron was found, and a hydrogen-like model with a calculated band mass of 0.43 free-electron masses binds it by roughly 0.18 eV. No negative state was found to be stable in the gap.", "Counting from the valence-band top, the study from r²SCAN's energies, in the same gap, has (+1/0) shallow, about 0.18 eV from the conduction-band bottom by a hydrogen-like model.", "At a charge of +1, it has 3 O at 2.50 to 2.65 Å, 2 H at 2.95 Å and 3 Br at 3.35 to 3.43 Å, where K had 3 O at 2.55 to 2.78 Å, 2 H at 2.91 Å and 3 Br at 3.35 to 3.51 Å.", "In HSE06 some of the charge is in a band at a charge of 0, so that state is left out.", "At a charge of −1 the extra electrons spread widely from each of the search's usual starting structures that settled in PBEsol, whose conduction band lies too low. So four distorted starting structures were relaxed again at a k-point where that band lies 0.78 eV higher. None gave a settled structure with those electrons localised in the gap. A DX centre isn't ruled out.", "These further numbers aren't settled. A state at a charge of 0 isn't counted, since some of the charge is in a band. If it is counted, then by HSE06's own states, at +1 and 0, (+1/0) lies 0.09 eV inside the conduction band. The energy of so spread an electron depends on the cell. At its one k-point, the perfect crystal's lowest empty level lies 0.58 eV above the conduction-band bottom, and the electron gains up to 0.11 eV by exchange with itself.", "A shallow level's depth isn't the hybrid's own, since the model takes its mass and permittivity from the study in r²SCAN. HSE06 often makes so wide a gap too narrow, by a few tenths of an eV or, in the widest, by over 2 eV, so levels may lie further from one edge or both than is given, and one just inside the true gap may be missed."], "on_the_method": {"known_error": "Twenty donors' levels were 0.13 eV from measured ones on average, but the eight deeper than 0.1 eV were 0.3 off and the worst 1.2."}}, "run_times": {"this_property": ["Our DFT code, r²SCAN single point (10 atoms, 36 k-points): 10 s on 4 vCPUs (Intel Xeon).", "Our DFT code, HSE06 single point with band energies (10 atoms, 30 k-points, bands at 3 k-points): 43 s on 16 vCPUs (Intel Xeon).", "Our DFT code, r²SCAN single point with band energies (10 atoms, 96 k-points, bands at 4 k-points): 13 s on 4 vCPUs (Intel Xeon).", "Our DFT code, r²SCAN DFPT Γ-point phonons, permittivity and Born charges with their ground state (10 atoms, 36 k-points, further k-points of its own for the field's response): 19 s on 16 vCPUs (AMD EPYC).", "pydefect, finite-size charge corrections, 11 runs: 1 to 3 s each on 4 vCPUs, summing to 23 s.", "Its runs, timed or not, include those on the perfect crystal, and the semilocal search for the defect's structures."]}}